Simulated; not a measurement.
{"title": "Dissociative adsorption, on bare Ni(111): NH₃ dissociates at a bond to H", "sort": "dissociative adsorption", "process": "Steps of this sort occur in chemical vapour and atomic layer deposition. These molecules and this surface are one of many combinations that were calculated for comparison, and need not be a working process.", "equation": "NH₃ → NH₂* + H*", "notation": "A star marks what is bound to the surface.", "surface": "bare Ni(111)", "molecules": ["NH₃, ammonia"], "series": [{"series": "on several surfaces: NH₃ dissociates at a bond to H", "what_changes": "the surface", "here": "bare Ni(111)"}, {"series": "on bare Ni(111): HY dissociates at a bond to H", "what_changes": "the molecule HY", "here": "NH₃"}], "method": {"slab": "The slab was cut from the bulk crystal, with 4 atomic layers. The lowest 2 are held at the bulk's places. The cell has r²SCAN+rVV10's own lattice constants. For this record DFT relaxed all but the 32 held atoms of the slab's 64 (Ni₆₄), in a periodic cell of 9.80 by 9.80 Å at 120° (0.83 nm²) that is 22.5 Å high.", "dft": "Plane-wave PAW DFT in our DFT code, with a cutoff of 510 eV (around which the plane waves fade out), a 3×3 mesh of k-points shifted from Γ by 0.5 and 0.5 of a step, Gaussian smearing of 0.2 eV and a dipole correction. Each gas is one molecule in a box, at the same cutoff. Structures were converged on r²SCAN+rVV10's own forces, to 0.03 eV/Å unless a doubt says otherwise, by our optimiser, in which a learned potential only chooses the next point. Each energy is then a single point with a search for lower electronic states, magnetic ones included. That search keeps the metal's magnetic order.", "search": "Paths were searched with the potential PET-MAD (PET-MAD-S 1.6, learned from r²SCAN without spin), with D3(BJ) added. From 2 choices of reacting atoms it relaxed 197 poses with the bonds half made, tried to climb from 9 of them to saddles, and drove the bonds from 20 other starts, and found 27 paths, repeats included. The choices were of these sorts: over one Ni atom; with the molecule's H brought to a Ni atom bonded to nine Ni, and its N to a Ni atom bonded to nine Ni. A second learned potential made 130 further searches for saddles and relaxed 200 poses of the adsorbed gas. 8 of the lowest paths were then tried in DFT. The record gives one that runs downhill from the gas if there is one, and otherwise the lowest, preferring those without side reactions. Each saddle has a negative curvature in DFT, and was followed down on both sides. A lower path, or another reaction altogether, may exist. Any barrier between the gas and the path's start wasn't searched for in DFT.", "zero_point_terms": "They are harmonic, from the vibrations of 5 atoms at and around the reacting bonds, with all the others held. Each is for r²SCAN+rVV10's own states, and needn't suit a method whose value is between others.", "warnings": "The optimiser's points go through the program's interface for dynamics, which can warn of a trajectory's energy whenever the search jumps to an unrelated structure. A real change of electronic state at a given structure shows against its single point, and is then listed as a doubt."}, "known_errors": ["This sort of step missed our check against measurements. Against 10 barriers from the gas to the dissociation of H₂, CH₄ and NH₃ on elemental metals, derived from experiments, r²SCAN+rVV10 was off by 0.34 eV on average (55% of their mean size), and too low in 9. Of 24 differences over 0.3 eV between those cases, r²SCAN+rVV10 had the right sign in 24, and was off by 0.26 eV (35%) on average. Most of the references are for a rigid face, where ours relaxes. That of H₂ on Ru is on the way in from the gas, where ours is a later saddle. No precursor was checked.", "In 97 random steps of this kind, searched with one potential, a second search with twice the tries found a path more than 0.1 eV lower, or one with no barrier, in 16, where barriers averaged 0.9 eV. Three slower ones hadn't ended, and neither search can find a mechanism that wasn't among its routes.", "On our structures, mostly of non-metals, VASP's single points repeated 133 of r²SCAN+rVV10's barriers to 0.008 eV on average (1% of their mean size), and 159 reaction energies to 0.012 eV (1%). A finer k-mesh moved such values by under 0.01 eV on average (under 1%), and by 0.17 eV at most.", "Energies are electronic ones, extrapolated to no smearing, with no zero-point, thermal or entropy terms and no spin–orbit coupling. They hold for this slab and coverage, and the slab's size wasn't varied for this case."], "reacting_bonds": {"site_and_mechanism": "over one Ni atom (as the search began, since a pair that it drew together doesn't meet on the path)", "bonds_to_break": ["H66–N65"], "pairs_that_the_search_drew_together": ["H66–Ni51", "N65–Ni51"]}, "outcome": "One saddle was found on the path.", "values": [{"quantity": "barrier", "definition": "The energy of the saddle less that of the path's start.", "eV": {"r²SCAN+rVV10": 1.28, "rev-vdW-DF2": 1.27, "RPBE": 1.47}, "agreement": "The slab's 2 methods with dispersion span 0.01 eV, or 1% of r²SCAN+rVV10's value.", "zero_point_term_to_add_eV": {"r²SCAN+rVV10": -0.18}}, {"quantity": "saddle's energy from the gas", "definition": "The energy of the saddle less that of the reactants apart. It's negative where the saddle lies below the gas's level.", "eV": {"r²SCAN+rVV10": 0.23, "rev-vdW-DF2": 0.31, "RPBE": 1.02}, "zero_point_term_to_add_eV": {"r²SCAN+rVV10": -0.08}}, {"quantity": "reverse barrier", "definition": "The energy of the saddle less that of the path's end.", "eV": {"r²SCAN+rVV10": 1.29, "rev-vdW-DF2": 1.17, "RPBE": 1.17}, "agreement": "The slab's 2 methods with dispersion span 0.12 eV, or 9% of r²SCAN+rVV10's value.", "zero_point_term_to_add_eV": {"r²SCAN+rVV10": -0.04}}, {"quantity": "adsorption energy", "definition": "The energy of the path's start less that of the reactants apart. It's negative where the gas binds, before it reacts. Only places near the reacting sites were searched.", "eV": {"r²SCAN+rVV10": -1.05, "rev-vdW-DF2": -0.96, "RPBE": -0.45}, "zero_point_term_to_add_eV": {"r²SCAN+rVV10": 0.1}}, {"quantity": "reaction energy", "definition": "The energy of the path's end less that of the reactants apart. It's negative where the step releases energy. The product is the minimum in which this path ends, and may not be the lowest.", "eV": {"r²SCAN+rVV10": -1.06, "rev-vdW-DF2": -0.86, "RPBE": -0.15}, "zero_point_term_to_add_eV": {"r²SCAN+rVV10": -0.04}}], "rate_constants": {"about": "log₁₀ of rates in s⁻¹ over one saddle at one site, by harmonic transition-state theory. Each takes its method's energies, and r²SCAN+rVV10's quantum vibrations of the atoms that the zero-point terms cover, with those under 50 cm⁻¹ raised to that. The spread is that of the methods with dispersion. It isn't the whole error, since tunnelling, other paths, anharmonic motion and the other atoms' entropy are left out. None is given where a barrier is too low for the theory, or from a molecule that the method binds by under 3kT. They haven't been checked against measurements, and aren't rates of growth or etching.", "tables": [{"of": "From the gas over the saddle. It's for a free site and an ideal gas at 1 Torr, and holds while adsorbed molecules mostly desorb again. None is given where they would mostly fill the site.", "rates": [{"celsius": 200, "log10_per_second": {"r²SCAN+rVV10": null, "rev-vdW-DF2": -0.1, "RPBE": -7.6}}, {"celsius": 300, "log10_per_second": {"r²SCAN+rVV10": 1.1, "rev-vdW-DF2": 0.4, "RPBE": -5.8}, "spread_in_decades": 0.7}, {"celsius": 400, "log10_per_second": {"r²SCAN+rVV10": 1.3, "rev-vdW-DF2": 0.8, "RPBE": -4.5}, "spread_in_decades": 0.5}]}, {"of": "From the path's start over the saddle. The molecule can desorb instead, so this doesn't rank gases by how readily they react.", "rates": [{"celsius": 100, "log10_per_second": {"r²SCAN+rVV10": -2.7, "rev-vdW-DF2": -2.6, "RPBE": -5.2}, "spread_in_decades": 0.1}, {"celsius": 200, "log10_per_second": {"r²SCAN+rVV10": 0.5, "rev-vdW-DF2": 0.6, "RPBE": -1.5}, "spread_in_decades": 0.1}, {"celsius": 300, "log10_per_second": {"r²SCAN+rVV10": 2.5, "rev-vdW-DF2": 2.6, "RPBE": 0.9}, "spread_in_decades": 0.1}, {"celsius": 400, "log10_per_second": {"r²SCAN+rVV10": 4.0, "rev-vdW-DF2": 4.1, "RPBE": 2.6}, "spread_in_decades": 0.1}]}, {"of": "Backwards from the path's end over the saddle.", "rates": [{"celsius": 100, "log10_per_second": {"r²SCAN+rVV10": -3.8, "rev-vdW-DF2": -2.1, "RPBE": -2.2}, "spread_in_decades": 1.7}, {"celsius": 200, "log10_per_second": {"r²SCAN+rVV10": -0.1, "rev-vdW-DF2": 1.2, "RPBE": 1.2}, "spread_in_decades": 1.3}, {"celsius": 300, "log10_per_second": {"r²SCAN+rVV10": 2.3, "rev-vdW-DF2": 3.4, "RPBE": 3.4}, "spread_in_decades": 1.1}, {"celsius": 400, "log10_per_second": {"r²SCAN+rVV10": 4.0, "rev-vdW-DF2": 4.9, "RPBE": 4.9}, "spread_in_decades": 0.9}]}]}, "notes": ["A separate search over sites and conformers found no product of this equation alone that lies more than 0.05 eV below this path's."], "states": {"about": "All of these are r²SCAN+rVV10's, unless a key names another method. An atom's number is its place in the cell, and a bonded neighbour is any atom within about 1.3 times the sum of the covalent radii, which at a saddle can be a mere contact. Energies count from the surface before the step, with any arriving gas far away. An imaginary wavenumber is from DFT's curvature along a direction that the optimiser's model gave, so its size is a lower limit. Stiff vibrations are the harmonic ones above 1300 cm⁻¹, of the atoms around the reacting bonds alone. Atoms' moments are Hirshfeld's. Where a molecule has no bound empty level, its LUMO is a state of its box. A d band's centre is taken from 10 eV below the Fermi level to 5 eV above. The dipole is the whole cell's, and is positive where its positive end is on top.", "in_order": [{"state": "the surface before the step", "is": "a minimum", "bonded_neighbours_Å": {"Ni51": "9 Ni at 2.44 to 2.45"}, "bader_charges_e": {"Ni51": -0.03}, "moments_muB": {"cell": 50.64, "Ni51": 0.81}, "work_function_eV": 4.99, "d_band_centres_from_the_fermi_level_eV": {"Ni51": -1.93}, "cell's_moment_by_method_muB": {"r²SCAN+rVV10": 50.6, "rev-vdW-DF2": 41.1, "RPBE": 41.9}, "dipole_e_Å": 0.0}, {"state": "the arriving gas", "is": "a molecule of NH₃", "lengths_Å": {"H66–N65": 1.01}, "stiff_vibrations_per_cm": [1669, 1671, 3472, 3592, 3593], "bonded_neighbours_Å": {"N65": "H67 1.01, H66 1.01, H68 1.01", "H66": "N65 1.01"}, "bader_charges_e": {"N65": -1.05, "H66": 0.35}, "homo_lumo_gap_eV": {"r²SCAN+rVV10": 6.23}}, {"state": "the path's start", "is": "a minimum", "energy_eV": -1.05, "lengths_Å": {"H66–N65": 1.02, "H66–Ni51": 2.57, "N65–Ni51": 2.03}, "stiff_vibrations_per_cm": [1632, 1633, 3417, 3536, 3537], "bonded_neighbours_Å": {"Ni51": "N65 2.03, 9 Ni at 2.48 to 2.55", "N65": "H68 1.02, H67 1.02, H66 1.02, Ni51 2.03", "H66": "N65 1.02"}, "bader_charges_e": {"Ni51": 0.18, "N65": -1.08, "H66": 0.4, "sum over the atoms from the gas": 0.12}, "moments_muB": {"cell": 50.32, "Ni51": 0.77, "N65": 0.02, "H66": 0.0}, "work_function_eV": 3.93, "dipole_e_Å": 0.49}, {"state": "the saddle", "is": "a saddle", "energy_eV": 0.23, "lengths_Å": {"H66–N65": 1.49, "H66–Ni51": 3.11, "N65–Ni51": 2.01}, "imaginary_wavenumber_per_cm": 1149, "stiff_vibrations_per_cm": [1548, 1846, 3411, 3500], "bonded_neighbours_Å": {"Ni51": "N65 2.01, 9 Ni at 2.45 to 2.53", "N65": "H67 1.02, H68 1.02, Ni62 1.98, Ni51 2.01", "H66": "Ni62 1.50"}, "bader_charges_e": {"Ni51": 0.15, "N65": -1.06, "H66": 0.09, "sum over the atoms from the gas": -0.18}, "moments_muB": {"cell": 49.92, "Ni51": 0.72, "N65": 0.03, "H66": -0.02}, "work_function_eV": 4.23, "dipole_e_Å": 0.35, "other_bonds_since_the_reactants": "Ni62–N65 and Ni62–H66 formed"}, {"state": "the path's end", "is": "a minimum", "energy_eV": -1.06, "lengths_Å": {"H66–N65": 2.82, "H66–Ni51": 3.95, "N65–Ni51": 1.9}, "stiff_vibrations_per_cm": [1562, 3436, 3513], "bonded_neighbours_Å": {"Ni51": "N65 1.90, 9 Ni at 2.44 to 2.52", "N65": "H68 1.02, H67 1.02, Ni51 1.90, Ni62 1.94", "H66": "Ni57 1.67, Ni58 1.69, Ni62 1.72"}, "bader_charges_e": {"Ni51": 0.19, "N65": -1.14, "H66": -0.29, "sum over the atoms from the gas": -0.67}, "moments_muB": {"cell": 49.66, "Ni51": 0.67, "N65": 0.07, "H66": -0.01}, "work_function_eV": 4.52, "dipole_e_Å": 0.21, "other_bonds_since_the_reactants": "Ni57–H66, Ni58–H66, Ni62–N65 and Ni62–H66 formed"}]}, "structures": {"about": "Positions in Å of the reacting groups and the atoms that hold them, with the vacuum along +z. The slab is periodic in its plane, so two bonded atoms may be printed a cell apart. The minima and saddles are r²SCAN+rVV10's.", "the path's start": "Ni51 2.46 1.41 12.15; Ni57 0.01 -2.83 11.98; Ni58 -1.22 -0.71 11.98; Ni62 1.22 -0.73 11.96; N65 2.46 1.41 14.17; H66 2.00 0.57 14.53; H67 3.41 1.42 14.53; H68 1.97 2.22 14.53", "the saddle": "Ni51 2.46 1.39 12.09; Ni57 0.00 -2.85 12.00; Ni58 -1.24 -0.72 11.97; Ni62 1.24 -0.73 12.08; N65 1.78 0.34 13.66; H66 1.03 -0.95 13.55; H67 2.52 0.00 14.27; H68 1.09 0.82 14.24", "the path's end": "Ni51 2.47 1.42 12.08; Ni57 0.01 -2.85 11.99; Ni58 -1.24 -0.71 11.99; Ni62 1.26 -0.71 12.16; N65 1.88 0.45 13.60; H66 -0.07 -1.48 12.94; H67 2.60 0.08 14.21; H68 1.16 0.84 14.20"}, "run_times": ["search for the step's paths with the learned potential PET-MAD and D3(BJ) (68 atoms): 1,589 s on 16 vCPUs (AMD EPYC).", "first guesses at the step's saddles with the learned potential PET-MAD and D3(BJ) (68 atoms): 257 s on 16 vCPUs (AMD EPYC).", "searches for saddles and their ends with a learned potential, and not DFT, 3 runs (68 atoms): 3 to 36 s each on one shared H100.", "turning groups about their bonds, with no energies: 2 s on 4 vCPUs (AMD EPYC).", "relaxations with a learned potential, and not DFT, 2 runs (68 atoms): 7 to 17 s each on one shared H100.", "checks of the proposed structures with the learned potential PET-MAD and D3(BJ), 2 runs (68 atoms): 17 to 48 s each on 8 vCPUs (AMD EPYC, Intel Xeon).", "r²SCAN+rVV10 relaxation in our DFT code, with the learned potential PET-MAD choosing the steps, 7 runs (64 to 68 atoms): 307 to 1,074 s each on 16 vCPUs (AMD EPYC, Intel Xeon).", "r²SCAN+rVV10 single point in our DFT code, with a search for lower electronic states, 10 runs (64 to 68 atoms): 295 to 1,085 s each on 16 vCPUs (AMD EPYC, Intel Xeon).", "r²SCAN+rVV10 relaxation of a molecule in our DFT code, with the learned potential PET-MAD choosing the steps (4 atoms): 14 s on 8 vCPUs (AMD EPYC).", "r²SCAN+rVV10 single point of a molecule in our DFT code, with a search for lower electronic states (4 atoms): 14 s on 8 vCPUs (AMD EPYC).", "r²SCAN+rVV10 search for saddles and their ends in our DFT code, with the learned potential PET-MAD choosing the steps (68 atoms): 8,053 s on 16 vCPUs (Intel Xeon).", "search for the lowest product with the learned potential PET-MAD and D3(BJ) (68 atoms): 215 s on 16 vCPUs (AMD EPYC).", "rev-vdW-DF2 single point of a molecule in our DFT code, with a search for lower electronic states (4 atoms): 11 s on 8 vCPUs (AMD EPYC).", "RPBE single point of a molecule in our DFT code, with a search for lower electronic states (4 atoms): 7 s on 8 vCPUs (AMD EPYC).", "rev-vdW-DF2 single point in our DFT code, with a search for lower electronic states (64 atoms): 108 s on 16 vCPUs (AMD EPYC).", "RPBE single point in our DFT code, with a search for lower electronic states (64 atoms): 117 s on 16 vCPUs (AMD EPYC).", "rev-vdW-DF2 single points on 3 structures in our DFT code, with a search for lower electronic states (68 atoms): 554 s on 16 vCPUs (Intel Xeon).", "RPBE single points on 3 structures in our DFT code, with a search for lower electronic states (68 atoms): 1,224 s on 16 vCPUs (Intel Xeon).", "r²SCAN+rVV10 force constants by finite differences in our DFT code, 4 runs (64 to 68 atoms): 440 to 3,781 s each on 16 vCPUs (AMD EPYC, Intel Xeon).", "r²SCAN+rVV10 force constants by finite differences in our DFT code (4 atoms): 47 s on 8 vCPUs (AMD EPYC)."]}